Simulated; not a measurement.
{"formula": "CsMnBr3", "space_group": "P6_3/mmc", "property": "relaxed structure and ground state", "method": {"name": "vdW-DF2", "program": "VASP 6.6.1", "in_general": "The crystal is relaxed with density functional theory in VASP, a plane-wave PAW code, using vdW-DF2, a nonlocal van der Waals functional, with spin. DFT starts from a learned potential's guess (PET-MAD or PET-OMat) where that lies near the starting structure, and from the starting structure too where the guess goes far. A few collinear magnetic orders are tried wherever a moment survives, and the relaxation keeps the starting symmetry unless such an order lowers it. All this is at 0 K, for perfectly ordered crystals, without zero-point energy, spin–orbit coupling or a Hubbard U. VASP gives the energies, forces and stresses, and our own optimiser moves the atoms and the cell, with the stress corrected for the finite cutoff.", "caveats": ["This functional's exchange is a GGA's, which makes a magnetic insulator's gap far too narrow, or closes it. In our test rev-vdW-DF2 gave NiCl₂ 1.0 eV, where HSE06 gave 4.2."]}, "notes": ["This functional's exchange is a GGA's, which makes a magnetic insulator's gap far too narrow, or closes it. In our test rev-vdW-DF2 gave NiCl₂ 1.0 eV, where HSE06 gave 4.2."], "structure": {"cell": {"a": 7.808, "c": 6.624}, "sites": [["Cs", "2c", "1/3", "2/3", 0.25], ["Mn", "2a", 0, 0, 0], ["Br", "6h", 0.837, 0.674, 0.25]], "relaxed_in": "vdW-DF2", "starting_structure": "a measured one from the Crystallography Open Database", "before_relaxation": {"space_group": "P6_3/mmc", "cell": {"a": 7.618, "c": 6.519}, "sites": [["Cs", "2c", "1/3", "2/3", 0.25], ["Mn", "2a", 0, 0, 0], ["Br", "6h", 0.847, 0.694, 0.25]]}}, "values": {"volume_Å3_per_atom": 34.98, "density_g_per_cm3": 4.06, "formation_energy_eV_per_atom": -1.361, "band_gap_eV": 1.99, "least_direct_gap_eV": 2.01, "magnetic_order": "antiferromagnetic", "net_spin_moment_μB_per_formula_unit": 0.0, "largest_atomic_spin_moment_μB": 4.4}, "measured": ["Measured at an unlisted temperature: a = 7.618 Å and c = 6.519 Å (Seifert and Dau, Zeitschrift für anorganische und allgemeine Chemie 391, 302, 1972; COD 1532232). The relaxed volume is 6.7% larger. In the measured cell, the relaxed fractional coordinates put every atom within 0.14 Å of its measured place."], "notes_on_the_results": {"notes": ["Relaxed CsMnBr₃: space group P6_3/mmc, 10 atoms in the primitive cell, 34.98 Å³ per atom, 4.06 g/cm³", "Neighbours: Cs has 12 Br (6 at 3.90 and 6 at 4.03 Å) [CsBr₁₂ anticuboctahedron]. Mn has 6 Br at 2.76 Å [MnBr₆ octahedron]. Br has 2 Mn at 2.76 Å (74° apart) and 4 Cs (2 at 3.90 and 2 at 4.03 Å). The shortest Mn–Mn distance is 3.31 Å.", "Formation energy: −1.361 eV per atom, from bcc Cs (space group Im-3m), antiferromagnetic γ-Mn (space group I4/mmm, not its usual form) and solid Br₂ (space group Cmce).", "Magnetism: antiferromagnetic, with no net moment. Spins are opposed in all of the Mn–Mn pairs at 3.31 Å. The spins form alternating (001) layers, 3.3 Å apart. The moments within atomic spheres, whose radii are about 0.4 of each atom's shortest bond and so grow with it, are Mn ±4.40 μB.", "No state is clearly lower than this one, of those found from six collinear starts. On the structure relaxed from parallel spins, rougher runs with fewer k-points give the states these energies in meV per Mn, by the share of Mn–Mn pairs that are opposed: all at 3.34 Å and 2/3 at 7.80 Å, −43; this order (all at 3.34 Å and none at 7.80 Å), −42; half at 3.34 Å and 2/3 at 7.80 Å, −24; half at 3.34 Å and none at 7.80 Å, −22; parallel, 0. With each relaxed and with the full k-points, this state lies 43 meV per Mn below parallel spins. The list leaves out further states, from −3.4 up.", "Band gap (vdW-DF2): 1.99 eV, indirect, from a point near k = (0.17, 0, 0.28) to A. At their nearest, the two edges' k-points lie 0.26 Å⁻¹ apart. The least direct gap is 2.01 eV, at A. Here k is in the reciprocal axes of the conventional cell."]}, "run_times": {"this_calculation": ["VASP, vdW-DF2 single point, 7 runs (10 atoms, spin-polarised): from 33 s (3×3×3 k-mesh, light settings) to 2.2 min (80 k-points) on 16 vCPUs, summing to 8.1 min.", "VASP, vdW-DF2 single point, 5 runs (20 atoms, spin-polarised): from 2.4 min (24 k-points, light settings) to 6.3 min (32 k-points, light settings) on 32 vCPUs, summing to 20 min.", "The learned potential PET-OMat, finite-difference Hessian to precondition DFT's relaxation, 4 runs: from 8 s (10 atoms) to 9 s (20 atoms) on 4 vCPUs (Intel Xeon), summing to 35 s.", "VASP, vdW-DF2 relaxation, 3 runs (10 atoms, spin-polarised): from 3.7 min (3×3×3 k-mesh, 4 steps) to 5.3 min (3×3×3 k-mesh, 5 steps) on 16 vCPUs, summing to 14 min.", "VASP, vdW-DF2 relaxation (20 atoms, 8 k-points, spin-polarised, 4 steps): 10 min on 32 vCPUs (AMD EPYC).", "VASP, vdW-DF2 single point with band energies (10 atoms, 80 k-points, bands at 94 k-points, spin-polarised): 7.9 min on 16 vCPUs (AMD EPYC).", "Together these used 24 vCPU-hours."]}}